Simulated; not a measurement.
{"formula": "CsRbAgP", "space_group": "P2_1/m", "property": "electric field gradients and quadrupole couplings", "method": {"name": "r²SCAN+rVV10", "program": "dft", "known_error": "In our tests on 74 crystals, 83 quadrupole couplings of various elements lay typically 10% from the measured ones, and within 25% four times in five, though small ones can be far off."}, "notes": ["The gradients are for atoms at rest. Vzz is the tensor's principal value of largest size. A coupling is the size of eQVzz/h, for the isotope's tabulated quadrupole moment Q (Stone, IAEA, INDC(NDS)-0833, 2021).", "The remaining notes are on the crystal's structure and ground state.", "The gap in r²SCAN+rVV10 is typically 20 to 30% too narrow, by our tests."], "values": {"sites": {"Cs": {"Vzz_1e21_V_per_m2": -7.87, "asymmetry": 0.38, "isotope": "133Cs", "quadrupole_coupling_size_MHz": 0.653, "highest_NQR_line_MHz": 0.138}, "Rb": {"Vzz_1e21_V_per_m2": -2.81, "asymmetry": 0.31, "Vzz_axis": "along its bonds to Cs and P", "isotope": "87Rb", "quadrupole_coupling_size_MHz": 9.07, "highest_NQR_line_MHz": 4.6}, "Ag": {"Vzz_1e21_V_per_m2": -23.4, "asymmetry": 0.09}, "P": {"Vzz_1e21_V_per_m2": -2.77, "asymmetry": 0.49}}}, "structure": {"cell": {"a": 6.428, "b": 6.127, "c": 6.807, "beta": 106.77}, "sites": [["Cs", "2e", 0.4546, 0.25, 0.8158], ["Rb", "2e", 0.8047, 0.25, 0.4867], ["Ag", "2a", 0, 0, 0], ["P", "2e", 0.2232, 0.25, 0.2542]], "relaxed_in": "r²SCAN+rVV10", "starting_structure": "a calculated one from the Open Quantum Materials Database"}, "ground_state": {"method": "r²SCAN+rVV10", "program": "dft", "energy_above_hull_meV_per_atom": 2, "magnetic_order": "none"}, "run_times": {"this_property": ["r²SCAN+rVV10 single point with electric field gradients (8 atoms, 150 k-points): 32 s on 4 vCPUs (Intel Xeon)."]}}